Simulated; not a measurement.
{"formula": "RbLiBaCl4", "space_group": "P2_1/m", "property": "spin–orbit splittings at the band edges", "method": {"name": "r²SCAN with spin–orbit coupling", "program": "dft", "known_error": "In our tests on 11 semiconductors with no atom heavier than tellurium, r²SCAN's split-off energies were typically 5% under the measured ones (in Carrier and Wei, arXiv:cond-mat/0403409), while its gaps are usually too narrow, and its spin splittings have had only one test against measurement (Sakano et al., arXiv:1205.3005)."}, "notes": ["The bands, and so the gap, were made self-consistent with spin–orbit coupling, with no atom moved.", "The crystal has an inversion, which with time reversal keeps every level twofold, so no band's spins are split.", "The remaining notes are on the crystal's structure and ground state.", "The gap of a halide in r²SCAN+rVV10 is typically 25 to 35% too narrow, by our tests."], "structure": {"cell": {"a": 6.585, "b": 6.846, "c": 9.112, "beta": 111.32}, "sites": [["Rb", "2e", 0.1763, 0.25, 0.0363], ["Li", "2e", 0.764, 0.25, 0.2029], ["Ba", "2e", 0.2878, 0.25, 0.5806], ["Cl", "2e", 0.5693, 0.25, 0.372], ["Cl", "2e", 0.6121, 0.25, 0.9285], ["Cl", "4f", -0.0091, 0.4979, 0.7096]], "relaxed_in": "r²SCAN+rVV10", "starting_structure": "a calculated one from the Alexandria database"}, "values": {"r²SCAN_gap_without_the_coupling_eV": 5.75, "r²SCAN_gap_with_the_coupling_eV": 5.74, "valence_top_at": "Γ", "conduction_bottom_at": "Γ", "valence_spin_splitting_meV": 0, "valence_spin_splitting_coefficient_α_eV_Å": 0, "conduction_spin_splitting_meV": 0, "conduction_spin_splitting_coefficient_α_eV_Å": 0}, "ground_state": {"method": "r²SCAN+rVV10", "program": "dft", "energy_above_hull_meV_per_atom": 32, "magnetic_order": "none"}, "notes_on_the_results": {"notes": ["Without the coupling, neither edge is a threefold level that lies clear of the other bands, so no split-off energy is given."]}, "run_times": {"this_property": ["r²SCAN single point, 2 runs (14 atoms): 8 s (24 k-points) and 19 s (96 k-points) on 4 vCPUs (Intel Xeon).", "r²SCAN single point with band energies (14 atoms, 24 k-points, bands at 84 k-points): 13 s on 16 vCPUs (Intel Xeon).", "r²SCAN single point with band energies (14 atoms, 24 k-points, bands at 6 k-points): 11 s on 4 vCPUs (Intel Xeon).", "r²SCAN+SOC single point with band energies (14 atoms, 24 k-points, with a search for the band edges over many further k-points): 16 s on 16 vCPUs (Intel Xeon).", "Together these used 10 vCPU-minutes."]}}